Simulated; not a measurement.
{"step": "Sc(CH3NCH2)(N(CH3)2)2* → Sc(N(CH3)2)2* + CH3NCH2*", "face": "ScSi(010)", "about": "Part of a network of reactions for the thermal atomic layer deposition of ScSi on itself. The slab was cut from the crystal at rev-vdW-DF2's lattice (a = 3.975, b = 9.870, c = 3.658 Å), and is 7.6 Å thick, with its lowest 50% of atoms held and Sc and Si outermost. In rev-vdW-DF2 it had the lowest surface energy of 26 endings of 9 low-index faces that aren't polar, each in its smallest cell, at chemical potentials midway between those of the film's equilibria with its two neighbouring solids. In rev-vdW-DF2's tests of this slab with Cl, CO and an adatom, a finer k-mesh than the energies' moved an energy of adsorption by up to 0.01 eV (0.6%), a wider cell (where the site was the same) by 0.007 eV (0.3%), and more held layers by 0.02 eV (1.1%), where the percentages are of those energies' mean size. Its low work function can bring the program's warning of density in the vacuum, but 7.5 Å more vacuum moved the energies of HN(CH₃)₂, CH₃ and Br by at most 0.001 eV (0.1% of their binding).", "method": "Plane-wave PAW DFT in our DFT code. rev-vdW-DF2 made the structures and vibrations, from starts that learned potentials proposed, and r²SCAN+rVV10, optB88-vdW and RPBE are single points on those structures. optB88-vdW is close kin to rev-vdW-DF2, so their agreement shows little, and RPBE has no dispersion, so it binds large fragments too weakly. A star marks what is adsorbed. Each fragment is alone in its cell on a clean face, where a film that grows is crowded and rough. Energies are electronic, with no zero-point energy unless they say so. The slab is Sc44Si44, with its lowest 44 atoms held, in a cell of 1.60 nm² by 27.5 Å, with a dipole correction. Its k-mesh is 2×2 shifted for structures and 2×2 shifted for energies, which are extrapolated from a Gaussian smearing of 0.2 eV. Each energy had a search for lower electronic states. rev-vdW-DF2's also tested for a magnet, and the other methods have spin only where it found one. Wavenumbers are with the slab held still, so by the reduced mass the stretch of a bond to one of its atoms is too low, by up to about half where that atom is much the lighter. Reactants and products are each at their lowest found, and apart, from runs that aren't among those timed here. Atoms count as bonded within 1.22 times the sum of their covalent radii plus 0.1 Å, and hollows of different stacking aren't told apart.", "search": "The learned potential PET-MAD began 36 scans and 80 guesses with the bonds half made, and refined the lowest, which it also tried at 24 other places. Another learned potential climbed from 32 copies of the lowest tops. DFT tried 2 of the lowest paths, and a lower one may exist. Moves between sites and conformers are taken to be faster than the step. One calculator jumped between all these structures, which is the likely cause of any warning on its trajectory's energy.", "known_errors": ["Against 15 barriers of small molecules on Ru, Rh, Ir and NiAl, derived from measurements (three are those of functionals that match molecular beams, one of them RPBE), the mean absolute error was 0.41 eV (46% of the mean size) in rev-vdW-DF2, 0.50 (55%) in r²SCAN+rVV10, 0.35 (39%) in optB88-vdW and 0.16 (18%) in RPBE. On average rev-vdW-DF2 put the 7 from the gas 0.56 eV (77%) too low, the 5 splittings on the surface 0.29 eV (31%) too low and the 3 recombinations 0.28 eV (22%) too high. In rev-vdW-DF2, 29 differences between them of over 0.2 eV (0.87 on average) were 58% off, and 86% had the right sign. So rev-vdW-DF2 missed our pass mark (0.2 eV and 25%, with differences under 50% off and 85% right in sign). RPBE met it. Trends between faces are barely tested. No measured case had a halogen, a precursor or a large ligand, or was on Mo or a silicide.", "In all 26 whole reactions that were checked against tabulated enthalpies (of metal halides, carbonyls and RuO₄), all four methods put the way from the gaseous precursor to the film too far uphill, by a mean 1.6 to 1.9 eV a molecule (47% to 57% of the mean size). Their spread doesn't show this error, and how it's shared among the steps is unknown.", "A random 162 steps were searched again on PET-MAD alone, about three times as hard and from another seed. In rev-vdW-DF2 its top was over 0.1 eV lower (about 14% of a typical barrier) in 24, and that much higher in 11. Only 10 of the lower ones were converged saddles that lead to the products, and those were at most 0.5 eV lower.", "As a test of the program alone, VASP made r²SCAN+rVV10 single points on the same structures for 1099 steps of smaller fragments without spin. Its barriers differed from our DFT code's by a mean 0.004 eV (0.6% of their mean size), and by at most 0.03."], "outcome": "The top is a saddle that was converged on DFT's forces, with a negative curvature along its mode. DFT relaxations from its two sides gave the structures before and after it. Those could stop at 0.05 eV/Å, so either may be a shelf and no true minimum.", "top_above_the_reactants_eV": {"rev-vdW-DF2": 1.84, "r²SCAN+rVV10": 1.94, "optB88-vdW": 1.86, "RPBE": 1.61, "range": "0.33 eV, 18% of their mean size (0.10 eV without RPBE)"}, "reaction_energy_eV": {"rev-vdW-DF2": 1.58, "r²SCAN+rVV10": 1.68, "optB88-vdW": 1.65, "RPBE": 1.34, "range": "0.34 eV, 22% of their mean size (0.10 eV without RPBE)", "signs": "agree"}, "rates": {"about": "By transition-state theory, at kT/h over the highest in free energy of the top and the two sides, with no tunnelling, diffusion or count of equivalent paths. Where two fragments meet, a constant is per site, and is to be multiplied by both coverages. The adsorbate's atoms vibrate harmonically on a rigid slab, with imaginary modes and those under 50 cm⁻¹ raised to that, which understates the entropy of what is loosely bound.", "°C": [200, 300, 400], "forward": {"rev-vdW-DF2_zero_point_change_to_the_top_eV": -0.11, "rev-vdW-DF2_prefactor_over_the_top_at_300_°C_per_s": "6.2e+13", "log10_rate_constant_per_s": {"rev-vdW-DF2": [-4.8, -1.5, 0.8], "r²SCAN+rVV10": [-5.8, -2.3, 0.1], "optB88-vdW": [-5.0, -1.6, 0.7], "RPBE": [-2.3, 0.6, 2.6], "range": [3.5, 2.9, 2.5], "range_without_RPBE": [1.0, 0.8, 0.7]}}, "backward": {"rev-vdW-DF2_zero_point_change_to_the_top_eV": -0.06, "rev-vdW-DF2_prefactor_over_the_top_at_300_°C_per_s": "2.4e+13", "log10_rate_constant_per_s": {"rev-vdW-DF2": [11.2, 11.6, 11.9], "r²SCAN+rVV10": [11.2, 11.6, 11.9], "optB88-vdW": [11.6, 12.0, 12.3], "RPBE": [11.0, 11.5, 11.8], "range": [0.6, 0.5, 0.5], "range_without_RPBE": [0.4, 0.4, 0.4]}}}, "in_rev-vdW-DF2": {"apart": {"Sc(CH3NCH2)(N(CH3)2)2*": "Sc to 4 Sc and 1 Si; C to 1 Sc; N to 1 Sc (×3)", "Sc(N(CH3)2)2*": "Sc to 4 Sc and 1 Si; N to 1 Sc (×2)", "CH3NCH2*": "C to 2 Sc; N to 1 Sc"}, "along_the_path": {"before": {"eV_against_the_top_on_the_structures_mesh": -1.1, "parting_Sc1–C2_Å": 2.29, "bonded": "Sc to 3 Sc and 1 Si; C to 1 Sc; N to 2 Sc; N to 1 Sc (×2)"}, "top": {"eV_against_the_top_on_the_structures_mesh": 0.0, "parting_Sc1–C2_Å": 3.2, "bonded": "Sc to 3 Sc and 1 Si; C to 2 Sc; N to 1 Sc (×3)"}, "after": {"eV_against_the_top_on_the_structures_mesh": -0.59, "parting_Sc1–C2_Å": 4.31, "bonded": "Sc to 4 Sc and 1 Si; C to 2 Sc; H to 1 Sc; N to 1 Sc (×3)"}}, "at_the_top": {"bonds_to_the_slab_Å": {"Sc1–Si(s)": [2.63], "Sc1–Sc(s)": [3.04, 3.31, 3.33], "C2–Sc(s)": [2.34, 2.56], "N5–Sc(s)": [2.03], "N14–Sc(s)": [2.3], "N23–Sc(s)": [2.33]}, "own_bonds_Å": {"Sc1–H3": 2.28, "C2–H3": 1.18, "C2–N5": 1.41, "N5–C6": 1.44, "Sc1–C10": 2.76, "Sc1–N14": 2.15, "C10–N14": 1.46, "N14–C15": 1.47, "Sc1–N23": 2.17, "C19–N23": 1.47, "Sc1–C24": 2.69, "N23–C24": 1.47}, "bader_charge_e": -1.23, "bader_charges_e": {"Sc1": 1.44, "C2": -0.06, "N5": -1.16, "C6": 0.37, "C10": 0.29, "N14": -1.21, "C15": 0.3, "C19": 0.31, "N23": -1.21, "C24": 0.27}, "work_function_eV": {"clean": 2.94, "with_it": 2.79}, "d_band_centre_of_the_bonded_atoms_when_clean_eV": 1.38, "moment_of_the_cell_μB": 0.66, "largest_move_of_a_slab_atom_Å": 0.45, "wavenumbers_cm-1": "193i 53 59 66 87 94 105 107 127 133 144 167 168 175 182 187 188 204 218 222 243 251 258 289 335 370 394 450 461 475 871 876 896 982 1030 1034 1059 1061 1063 1104 1108 1113 1113 1115 1148 1182 1189 1191 1313 1370 1373 1387 1391 1394 1407 1413 1418 1425 1428 1437 1438 1448 1451 1464 2188 2690 2729 2803 2819 2833 2841 2846 2847 2855 2862 2879 2879 2887 2951 2959 2977", "structure_Å": "Sc1 0.00 0.00 2.08; C2 3.19 0.27 1.97; H3 2.16 0.64 2.42; H4 3.34 -0.75 2.41; N5 4.22 1.18 2.29; C6 4.54 1.38 3.68; H7 3.68 1.79 4.24; H8 5.39 2.08 3.78; H9 4.82 0.42 4.17; C10 -1.80 1.88 3.00; H11 -2.29 0.96 2.59; H12 -1.73 1.75 4.10; H13 -2.52 2.70 2.79; N14 -0.49 2.08 2.38; C15 0.32 3.03 3.14; H16 1.33 3.09 2.70; H17 0.44 2.72 4.20; H18 -0.12 4.05 3.14; C19 -2.01 -2.38 3.17; H20 -2.89 -2.01 2.62; H21 -2.10 -3.48 3.26; H22 -2.04 -1.97 4.20; N23 -0.78 -1.98 2.46; C24 0.39 -2.40 3.23; H25 0.59 -3.49 3.17; H26 0.30 -2.15 4.31; H27 1.32 -1.94 2.83; Si(s) -0.58 0.02 -0.48; Sc(s) -0.33 2.67 0.16; Sc(s) 2.16 -0.48 0.00; Sc(s) -0.90 -2.61 0.22; Sc(s) 4.76 1.48 0.36"}}, "notes": ["Whatever has over nine atoms other than H is in a wider cell than the rest. Each energy is taken against its own cell's clean slab.", "Past the top further bonds part, to give ScH(N(CH3)2)2* + CH3NCH*, so the path doesn't end at the equation's products, and any backward rate follows only from detailed balance."], "run_times": ["a search for a fragment's poses with the learned potential PET-MAD (115 atoms): 1,432 s on 16 vCPUs (Intel Xeon).", "a search for a step's saddles with the learned potential PET-MAD (115 atoms): 2,633 s on 16 vCPUs (Intel Xeon).", "rev-vdW-DF2 search for a saddle and its ends in our DFT code, with the learned potential PET-MAD choosing the steps (115 atoms): 2,834 s on 16 vCPUs (AMD EPYC).", "rev-vdW-DF2 relaxation of a slab in our DFT code (88 atoms): 95 s on 16 vCPUs (Intel Xeon).", "rev-vdW-DF2 single point on a slab in our DFT code, with a search for lower electronic states, 3 runs (88 to 115 atoms): 34 to 360 s each on 16 vCPUs (AMD EPYC).", "r²SCAN+rVV10 single point on a slab in our DFT code, with a search for lower electronic states, 2 runs (88 to 115 atoms): 173 to 605 s each on 16 vCPUs (Intel Xeon).", "optB88-vdW single point on a slab in our DFT code, with a search for lower electronic states, 2 runs (88 to 115 atoms): 49 to 328 s each on 16 vCPUs (AMD EPYC).", "RPBE single point on a slab in our DFT code, with a search for lower electronic states, 2 runs (88 to 115 atoms): 48 to 176 s each on 16 vCPUs (AMD EPYC, Intel Xeon).", "searches for saddles and their ends with a learned potential, and not DFT (115 atoms): 32 s on one shared H100.", "rev-vdW-DF2 force constants of an adsorbate by finite differences in our DFT code, 5 runs (115 atoms): 1,438 to 4,519 s each on 16 vCPUs (AMD EPYC, Intel Xeon)."]}